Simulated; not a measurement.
{"property": "binding energies and charge levels of a defect pair", "host": "β-Si₃N₄", "formula": "Si3N4", "space_group": "P6_3/m", "defect": "C on a site of Si next to a vacancy of N", "symbol": "C_Si–v_N", "method": "The defects' values and the gaps are calculated by DFT, and not measured. The main ones are the hybrid HSE06's, with PBE0's and r²SCAN's beside them where those were obtained. The program is the DFT code, a plane-wave PAW code, at 420 eV, with one mean-value k-point in each supercell. In every functional the cell is held at r²SCAN's lattice, and the host's sites and the distances between them are r²SCAN's. At each charge r²SCAN relaxed many starts in the small cell (sites, bonds made or broken, spins and random moves), and the best of those in the main cell. HSE06 then relaxed the best few at the charges that might be stable, with further starts where a carrier might settle on one atom. PBE0, whose gap is wider, relaxed HSE06's lowest states again. Charged cells have Kumagai and Oba's correction (Phys. Rev. B 89, 195205), by our own code, with the static permittivity. Band edges are the perfect crystal's in the same functional, a hybrid's from a coarse mesh plus r²SCAN's change to a fine one, and they aren't shifted to the measured gap. As a check of the size, r²SCAN's lowest structures were relaxed again in the large cell. There is no spin–orbit coupling, dispersion term or vibrational energy. Each run's spin is collinear and fixed. Open shells with no net spin were tried only on dangling bonds in a covalent crystal, or where some moments had turned over by themselves. Holes on separate anions were mostly tried only with parallel spins, so their net spin is undecided.", "known_error": "Against 60 measured levels of pairs, most of them in Si and none a deep one in an oxide, this method's HSE06 missed by 0.09 eV on average and by at most 0.42, so close levels or spins may be in the wrong order, and 14 of the 60 came out metastable or at or beyond a band's edge. Against 18 measured binding energies HSE06 missed by 0.21 eV on average and by at most 0.74, nearly always binding too strongly. Other functionals' values weren't checked against measurements. Levels in wide-gap oxides and nitrides are probably less sure, since they move with the share of exact exchange. The large cell moved about 95% of r²SCAN's levels and bindings by 0.09 eV or less, though it tends to move a layered host's further. Searching 61 defects again, with three times the random moves, found a lower state in HSE06 for 5 of them, by 0.2 to 0.5 eV, and at 7 of 183 stable charges.", "definitions": "The two parts are nearest neighbours of their kinds of site, and an interstitial lies beside its partner or on an atom beside it. A binding energy is the separate parts' energy less the pair's, so it's positive where they attract. At a fixed charge the parts share it in the cheapest way that their counted states allow, which may leave a hole (h⁺) or an electron (e⁻) to the crystal. At a given Fermi level each has its own stable charge, and electrons come and go at that level. A neutral defect is the lowest of its neutral state and its charged ones with their carriers given to the crystal, at the band's edge or self-trapped. Each charge has the lowest sites, shape and spin that were found for it, so a level may join states on unlike sites. Levels are thermodynamic. Stable charges, structures and unlabelled values are HSE06's. A level at or just beyond an edge is of a localised state, and may lie inside the real gap, above all where HSE06's is too narrow. Another functional's values are for the same charges, from its own valence band, and may lie outside its own gap. They're left out where no such state was obtained in it, or its lowest isn't counted. A state isn't counted if a carrier has over 30% of its weight spread on the far half of the atoms, so shallow, hydrogen-like levels are missing, and such a donor or acceptor shows as charged across the gap. Nor is one in which the host breaks down at an extreme charge, by joining its anions with more holes than the parts bring or by further atoms leaving their sites, though most that have a milder charge's shape do count, as do most pairs with v_O at +2. Such states weren't searched in full. A state's energy is its cell's less the perfect cell's, with its electrons exchanged at the valence band's top and no reservoir for its atoms. Its nearest atoms are in Å from its middle. An atom's moment is the spin in its share of the cell, which can be a neighbour's dangling bond's. A small v is a vacancy.", "notes_with_values_in_HSE06_unless_they_name_another_method": ["Some of these results are doubtful; see the notes after them."], "band_gap_eV": {"HSE06": 5.78, "PBE0": 6.54, "r2SCAN": 4.99}, "binding_energies": {"at_fixed_charge": [{"reaction": "C_Si(0) + v_N(+3) → C_Si–v_N(+3)", "binding_eV": {"HSE06": 3.21, "PBE0": 3.21, "r2SCAN": 3.23, "r2SCAN_in_the_large_cell": 3.21}}, {"reaction": "C_Si(0) + v_N(+1) → C_Si–v_N(+1)", "binding_eV": {"HSE06": 2.73, "PBE0": 2.74, "r2SCAN": 2.72, "r2SCAN_in_the_large_cell": 2.71}}, {"reaction": "C_Si(0) + v_N(0) → C_Si–v_N(0)", "binding_eV": {"HSE06": 2.47, "PBE0": 2.48, "r2SCAN": 2.49, "r2SCAN_in_the_large_cell": 2.5}}, {"reaction": "C_Si(0) + v_N(-1) → C_Si–v_N(-1)", "binding_eV": {"HSE06": 1.82, "PBE0": 1.82, "r2SCAN": 1.93, "r2SCAN_in_the_large_cell": 1.98}}, {"reaction": "C_Si(-1) + v_N(-1) → C_Si–v_N(-2)", "binding_eV": {"HSE06": 2.21, "PBE0": 2.22, "r2SCAN": 2.31, "r2SCAN_in_the_large_cell": 2.31}}, {"reaction": "C_Si(-2) + v_N(-1) → C_Si–v_N(-3)", "binding_eV": {"HSE06": 1.64, "PBE0": 1.65, "r2SCAN": 1.7, "r2SCAN_in_the_large_cell": 1.66}}], "by_fermi_level_in_HSE06": [{"fermi_level": "the valence band's top", "reaction": "C_Si(+1) + v_N(+3) + e⁻ → C_Si–v_N(+3)", "binding_eV": {"HSE06": 2.77}}, {"fermi_level": "mid-gap", "reaction": "C_Si(0) + v_N(0) → C_Si–v_N(+1) + e⁻", "binding_eV": {"HSE06": 2.69}}, {"fermi_level": "the conduction band's bottom", "reaction": "C_Si(-4) + v_N(-3) → C_Si–v_N(-3) + 4 e⁻", "binding_eV": {"HSE06": -0.2}}], "between_neutral_defects_in_HSE06": {"binding_eV": {"HSE06": 2.47}, "with_their_carriers_in_the_crystal": []}}, "stable_charges_in_HSE06": [3, 1, 0, -1, -2, -3], "charge_transition_levels": [{"transition": "(+3/+1)", "above_valence_band_eV": {"HSE06": 0.79, "PBE0": 1.17, "r2SCAN": 0.14, "r2SCAN_in_the_large_cell": 0.16}, "below_conduction_band_in_HSE06_eV": 4.98}, {"transition": "(+1/0)", "above_valence_band_eV": {"HSE06": 3.11, "PBE0": 3.49, "r2SCAN": 2.44, "r2SCAN_in_the_large_cell": 2.42}, "below_conduction_band_in_HSE06_eV": 2.67}, {"transition": "(0/-1)", "above_valence_band_eV": {"HSE06": 3.66, "PBE0": 4.05, "r2SCAN": 3.03, "r2SCAN_in_the_large_cell": 2.99}, "below_conduction_band_in_HSE06_eV": 2.12}, {"transition": "(-1/-2)", "above_valence_band_eV": {"HSE06": 3.93, "PBE0": 4.31, "r2SCAN": 3.17, "r2SCAN_in_the_large_cell": 3.22}, "below_conduction_band_in_HSE06_eV": 1.85}, {"transition": "(-2/-3)", "above_valence_band_eV": {"HSE06": 4.76, "PBE0": 5.15, "r2SCAN": 4.25, "r2SCAN_in_the_large_cell": 4.3}, "below_conduction_band_in_HSE06_eV": 1.01}], "levels_of_metastable_charges_between": [{"transition": "(+3/+2)", "above_valence_band_eV": {"HSE06": 1.23, "r2SCAN": 0.46}, "below_conduction_band_in_HSE06_eV": 4.55}, {"transition": "(+2/+1)", "above_valence_band_eV": {"HSE06": 0.35, "r2SCAN": -0.18}, "below_conduction_band_in_HSE06_eV": 5.42}], "parts_alone": {"C_Si": {"stable_charges_in_HSE06": [1, 0, -2, -4], "charge_transition_levels": [{"transition": "(+1/0)", "above_valence_band_eV": {"HSE06": 0.44, "PBE0": 0.82, "r2SCAN": -0.01, "r2SCAN_in_the_large_cell": -0.01}, "below_conduction_band_in_HSE06_eV": 5.33}, {"transition": "(0/-2)", "above_valence_band_eV": {"HSE06": 4.26, "PBE0": 4.64, "r2SCAN": 3.59, "r2SCAN_in_the_large_cell": 3.6}, "below_conduction_band_in_HSE06_eV": 1.52}, {"transition": "(-2/-4)", "above_valence_band_eV": {"HSE06": 5.4, "PBE0": 5.79, "r2SCAN": 4.72, "r2SCAN_in_the_large_cell": 4.73}, "below_conduction_band_in_HSE06_eV": 0.38}], "levels_of_metastable_charges_between": [{"transition": "(0/-1)", "above_valence_band_eV": {"HSE06": 4.32, "PBE0": 4.7, "r2SCAN": 3.55, "r2SCAN_in_the_large_cell": 3.55}, "below_conduction_band_in_HSE06_eV": 1.46}, {"transition": "(-1/-2)", "above_valence_band_eV": {"HSE06": 4.2, "PBE0": 4.59, "r2SCAN": 3.63, "r2SCAN_in_the_large_cell": 3.65}, "below_conduction_band_in_HSE06_eV": 1.58}, {"transition": "(-2/-3)", "above_valence_band_eV": {"HSE06": 5.41, "PBE0": 5.8, "r2SCAN": 4.66, "r2SCAN_in_the_large_cell": 4.7}, "below_conduction_band_in_HSE06_eV": 0.36}, {"transition": "(-3/-4)", "above_valence_band_eV": {"HSE06": 5.39, "PBE0": 5.77, "r2SCAN": 4.77, "r2SCAN_in_the_large_cell": 4.75}, "below_conduction_band_in_HSE06_eV": 0.39}]}, "v_N": {"stable_charges_in_HSE06": [3, 1, 0, -1, -2, -3], "charge_transition_levels": [{"transition": "(+3/+1)", "above_valence_band_eV": {"HSE06": 0.55, "PBE0": 0.94, "r2SCAN": -0.11, "r2SCAN_in_the_large_cell": -0.09}, "below_conduction_band_in_HSE06_eV": 5.22}, {"transition": "(+1/0)", "above_valence_band_eV": {"HSE06": 2.85, "PBE0": 3.23, "r2SCAN": 2.21, "r2SCAN_in_the_large_cell": 2.21}, "below_conduction_band_in_HSE06_eV": 2.93}, {"transition": "(0/-1)", "above_valence_band_eV": {"HSE06": 3.01, "PBE0": 3.39, "r2SCAN": 2.47, "r2SCAN_in_the_large_cell": 2.47}, "below_conduction_band_in_HSE06_eV": 2.77}, {"transition": "(-1/-2)", "above_valence_band_eV": {"HSE06": 5.05, "PBE0": 5.44, "r2SCAN": 4.34, "r2SCAN_in_the_large_cell": 4.34}, "below_conduction_band_in_HSE06_eV": 0.73}, {"transition": "(-2/-3)", "above_valence_band_eV": {"HSE06": 5.42, "PBE0": 5.81, "r2SCAN": 4.84, "r2SCAN_in_the_large_cell": 4.86}, "below_conduction_band_in_HSE06_eV": 0.36}], "levels_of_metastable_charges_between": [{"transition": "(+3/+2)", "above_valence_band_eV": {"HSE06": 1.06, "PBE0": 1.45, "r2SCAN": 0.28, "r2SCAN_in_the_large_cell": 0.32}, "below_conduction_band_in_HSE06_eV": 4.71}, {"transition": "(+2/+1)", "above_valence_band_eV": {"HSE06": 0.05, "PBE0": 0.43, "r2SCAN": -0.51, "r2SCAN_in_the_large_cell": -0.51}, "below_conduction_band_in_HSE06_eV": 5.73}]}}, "states": [{"method": "HSE06", "charge": 3, "stable_for_fermi_levels_eV": [0.0, 0.79], "net_spin_μB": 0, "structure": "One C lies 0.68 Å from a 4-fold site of Si, with 3 N at 1.37 to 1.39 Å. A 3-fold site of N is empty, 2.40 Å from the C.", "energy_eV": {"HSE06": 773.551}, "of_which_Kumagai_Oba_correction_eV": 1.5, "nearest_atoms": ["C -0.09 -1.20 0.00", "N 1.28 -1.27 0.00", "N -0.77 -1.17 -1.21", "N -0.77 -1.17 1.21", "Si 2.30 2.17 0.00", "Si -1.86 2.64 0.00"]}, {"method": "HSE06", "charge": 2, "stable_for_fermi_levels_eV": null, "net_spin_μB": 1, "structure": "One C lies 0.68 Å from a 4-fold site of Si, with 3 N at 1.37 to 1.39 Å. A 3-fold site of N is empty, 2.40 Å from the C. Its largest moments, in μB, are 0.31 on Si and 0.30 on Si.", "energy_eV": {"HSE06": 774.78}, "of_which_Kumagai_Oba_correction_eV": 0.601}, {"method": "HSE06", "charge": 1, "stable_for_fermi_levels_eV": [0.79, 3.11], "net_spin_μB": 0, "structure": "One C lies 0.69 Å from a 4-fold site of Si, with 3 N at 1.37 to 1.39 Å. A 3-fold site of N is empty, 2.41 Å from the C.", "energy_eV": {"HSE06": 775.134}, "of_which_Kumagai_Oba_correction_eV": 0.097, "nearest_atoms": ["C -0.09 -1.20 0.00", "N 1.28 -1.28 0.00", "N -0.77 -1.18 1.22", "N -0.77 -1.18 -1.22", "Si -1.08 2.23 0.00", "Si 1.50 1.91 0.00"]}, {"method": "HSE06", "charge": 0, "stable_for_fermi_levels_eV": [3.11, 3.66], "net_spin_μB": 1, "structure": "One C lies 0.46 Å from a 4-fold site of Si, with 3 N at 1.45 to 1.46 Å. A 3-fold site of N is empty, 2.19 Å from the C. Its largest moments, in μB, are 0.61 on C.", "energy_eV": {"HSE06": 778.243}, "of_which_Kumagai_Oba_correction_eV": 0, "nearest_atoms": ["C -0.10 -1.09 0.00", "N 1.32 -1.40 0.00", "N -0.80 -1.26 1.27", "N -0.80 -1.26 -1.27", "Si -1.06 2.11 0.00", "Si 1.49 1.79 0.00"], "next_state_found": {"method": "HSE06", "higher_by_eV": {"HSE06": 0.09}, "net_spin_μB": 1, "structure": "One C lies 0.81 Å from a 4-fold site of Si, with 3 N at 1.43 to 1.46 Å. A 3-fold site of N is empty, 2.54 Å from the C. Its largest moments, in μB, are 0.63 on C."}}, {"method": "HSE06", "charge": -1, "stable_for_fermi_levels_eV": [3.66, 3.93], "net_spin_μB": 0, "structure": "One C lies on a 4-fold site of Si, with 3 N at 1.54 to 1.55 Å. A 3-fold site of N is empty, 1.87 Å from the C. Of the host's other atoms, these have drawn together: Si–Si from 3.05 to 2.48 Å.", "energy_eV": {"HSE06": 781.9}, "of_which_Kumagai_Oba_correction_eV": 0.321, "nearest_atoms": ["C 0.01 -0.52 -0.77", "Si 0.02 -0.18 2.10", "Si -0.18 2.01 0.94", "N 1.27 -1.42 -0.80", "N -0.01 0.34 -2.05", "N -1.24 -1.43 -0.75"], "next_state_found": {"method": "HSE06", "higher_by_eV": {"HSE06": 0.07}, "net_spin_μB": 0, "structure": "One C lies 0.89 Å from a 4-fold site of Si, with 2 N at 1.38 to 1.39 Å and 1 Si at 2.12 Å. A 3-fold site of N is empty, 1.86 Å from the C."}}, {"method": "HSE06", "charge": -2, "stable_for_fermi_levels_eV": [3.93, 4.76], "net_spin_μB": 1, "structure": "One C lies 0.83 Å from a 4-fold site of Si, with 2 N at 1.45 to 1.47 Å and 1 Si at 1.97 Å. A 3-fold site of N is empty, 1.75 Å from the C. Its largest moments, in μB, are 0.69 on C.", "energy_eV": {"HSE06": 785.827}, "of_which_Kumagai_Oba_correction_eV": 1.016, "nearest_atoms": ["C 0.02 -0.76 0.43", "Si 0.00 -0.12 -1.44", "N 1.26 -1.29 0.96", "N -1.25 -1.27 0.95", "Si -0.19 2.31 -0.52"], "next_state_found": {"method": "HSE06", "higher_by_eV": {"HSE06": 0.99}, "net_spin_μB": 1, "structure": "One C lies between the sites, with 2 N at 1.42 to 1.43 Å and 1 Si at 1.85 Å. A 4-fold site of Si is empty, 1.99 Å from the C. A 3-fold site of N is empty, 1.86 Å from the C. The two empty sites are 1.74 Å apart. Of the host's other atoms, these have drawn together: Si–Si from 3.05 to 2.43 Å. Of the host's other atoms, these have drawn apart: Si–N from 1.73 to 2.49 Å. Its largest moments, in μB, are 0.67 on C."}}, {"method": "HSE06", "charge": -3, "stable_for_fermi_levels_eV": [4.76, 5.78], "net_spin_μB": 0, "structure": "One C lies between the sites, with 2 N at 1.47 to 1.50 Å and 2 Si at 1.83 to 2.13 Å. A 4-fold site of Si is empty, 2.09 Å from the C. A 3-fold site of N is empty, 1.88 Å from the C. The two empty sites are 1.74 Å apart. Of the host's other atoms, these have drawn together: Si–Si from 3.05 to 2.44 Å. Of the host's other atoms, these have drawn apart: Si–N from 1.73 to 2.41 Å.", "energy_eV": {"HSE06": 790.591}, "of_which_Kumagai_Oba_correction_eV": 2.139, "nearest_atoms": ["C 0.82 -0.62 0.61", "Si -0.61 0.16 1.43", "N 1.07 -1.27 -0.69", "N 1.16 -1.42 1.83", "Si -0.69 2.40 0.48", "N -1.86 -1.22 -1.03", "N -0.27 0.87 -2.59", "Si 2.58 -0.49 1.80", "Si 2.57 -0.50 -0.95"], "next_state_found": {"method": "HSE06", "higher_by_eV": {"HSE06": 0.31}, "net_spin_μB": 0, "structure": "One Si lies between the sites, with 1 C at 1.81 Å, 2 N at 1.88 Å and 2 Si at 2.46 to 2.49 Å. One C lies between the sites, with 2 N at 1.47 to 1.48 Å and 1 Si at 1.81 Å. A 4-fold site of Si is empty, 1.55 Å from the Si and 1.94 Å from the C. A 3-fold site of N is empty, 1.03 Å from the Si and 1.89 Å from the C. A 4-fold site of Si is empty, 1.55 Å from the Si and 1.94 Å from the C. Those two atoms are 1.81 Å apart."}}, {"method": "HSE06", "charge": -4, "stable_for_fermi_levels_eV": null, "net_spin_μB": 1, "structure": "One C lies between the sites, with 2 N at 1.49 Å and 2 Si at 1.90 to 2.08 Å. A 4-fold site of Si is empty, 2.09 Å from the C. A 3-fold site of N is empty, 1.87 Å from the C. The two empty sites are 1.74 Å apart. Of the host's other atoms, these have drawn together: Si–Si from 3.05 to 2.34 Å. Of the host's other atoms, these have drawn apart: Si–N from 1.73 to 2.57 Å. Its largest moments, in μB, are 0.37 on Si and 0.22 on Si.", "energy_eV": {"HSE06": 796.625}, "of_which_Kumagai_Oba_correction_eV": 3.67}, {"method": "HSE06", "charge": -5, "stable_for_fermi_levels_eV": null, "net_spin_μB": 0, "structure": "One C lies between the sites, with 1 N at 1.47 Å and 2 Si at 1.71 to 1.82 Å. A 4-fold site of Si is empty, 2.80 Å from the C. A 3-fold site of N is empty, 1.53 Å from the C. The two empty sites are 1.74 Å apart. Of the host's other atoms, these have drawn together: Si–Si from 3.05 to 2.36 Å. Of the host's other atoms, these have drawn apart: Si–N from 1.73 to 2.75 Å.", "energy_eV": {"HSE06": 802.911}, "of_which_Kumagai_Oba_correction_eV": 5.643}], "search": {"charges_tried": [-5, -4, -3, -2, -1, 0, 1, 2, 3, 4, 5], "r2SCAN_relaxations_in_the_small_cell": 525, "r2SCAN_relaxations_in_the_main_cell": 61, "HSE06_relaxations": 29}, "host_crystal": {"lattice": "relaxed in r²SCAN", "primitive_cell_Å": ["0.0000 0.0000 -2.9056", "3.8027 -6.5865 0.0000", "-7.6055 0.0000 0.0000"], "atoms_Å": ["Si -4.0126 -3.9121 -2.1792", "Si 0.2099 -2.6744 -0.7264", "Si 1.3817 -5.4311 -0.7264", "Si -5.1844 -1.1554 -2.1792", "Si -2.2112 -1.5190 -2.1792", "Si -1.5916 -5.0676 -0.7264", "N -3.8027 -2.1955 -2.1792", "N 0.0000 -4.3910 -0.7264", "N -2.4278 -4.6168 -2.1792", "N -1.3750 -1.9697 -0.7264", "N -4.8211 -4.4109 -0.7264", "N 1.0184 -2.1756 -2.1792", "N 1.4094 -6.3806 -2.1792", "N -5.2121 -0.2059 -0.7264"], "static_permittivity_in_r2SCAN_xx_yy_zz": [7.7, 7.7, 7.7], "supercells": {"small": {"atoms": 84, "nearest_image_Å": 9.6}, "main": {"atoms": 168, "nearest_image_Å": 13.2, "matrix": [[0, 2, 1], [0, 1, -1], [-4, -1, 0]], "k_point": [0.105, -0.188, -0.292]}, "large": {"atoms": 336, "nearest_image_Å": 16.3}}}, "notes_on_the_results": {"notes_with_values_in_HSE06_unless_they_name_another_method": ["C_Si–v_N(-3) is metastable: in r²SCAN the same atoms are 1.02 eV lower as another defect, which isn't counted and wasn't itself searched. There: One Si lies between the sites, with 4 N at 1.74 to 1.82 Å. One C lies 0.58 Å from a 3-fold site of N, with 1 N at 1.62 Å and 2 Si at 1.78 to 1.84 Å. A 4-fold site of Si is empty, 1.23 Å from the Si and 3.70 Å from the C. A 4-fold site of Si is empty, 1.97 Å from the Si and 1.49 Å from the C. The two empty sites are 3.00 Å apart. Those two atoms are 2.87 Å apart.", "In r²SCAN, at some Fermi levels, the atoms of C_Si–v_N are lower as another defect of charge -3, which isn't counted. There: One Si lies between the sites, with 4 N at 1.74 to 1.82 Å. One C lies 0.58 Å from a 3-fold site of N, with 1 N at 1.62 Å and 2 Si at 1.78 to 1.84 Å. A 4-fold site of Si is empty, 1.23 Å from the Si and 3.70 Å from the C. A 4-fold site of Si is empty, 1.97 Å from the Si and 1.49 Å from the C. The two empty sites are 3.00 Å apart. Those two atoms are 2.87 Å apart.", "C_Si(-4) is metastable: in r²SCAN the same atoms are 0.20 eV lower as another defect, which isn't counted and wasn't itself searched. There: One N lies between the sites, with 1 C at 1.28 Å, 2 Si at 1.79 to 2.11 Å and 1 N at 2.21 Å. One C lies 0.39 Å from a 3-fold site of N, with 1 N at 1.28 Å and 2 Si at 1.79 to 1.83 Å. A 4-fold site of Si is empty, 2.39 Å from the N and 1.98 Å from the C. Those two atoms are 1.28 Å apart.", "C_Si(-4) has more electrons than such parts usually hold, near the conduction band, so some may be the host's own.", "C_Si(-4) has a charge correction of 3.4 eV, so its energy is less sure.", "C_Si(+2) has a state in which atoms of the host have joined or left their sites, which isn't counted, whether the host or a guest holds the further holes. It would lie under the less positive charges for a Fermi level below 0.19 eV."]}, "run_times": ["search of many r²SCAN relaxations, four at a time, in the small cell, 15 runs (83 to 84 atoms): 545 to 1,197 s each on 16 vCPUs (AMD EPYC).", "r²SCAN relaxation, in the main cell, 64 runs: 42 to 178 s each on 8 vCPUs (AMD EPYC, Intel Xeon).", "HSE06 band edges, in the primitive cell (14 atoms): 13 s on 32 vCPUs (AMD EPYC).", "r²SCAN band edges, in the primitive cell, 2 runs (14 atoms): 4 to 16 s each on 32 vCPUs (AMD EPYC).", "HSE06 relaxation, in the main cell, 30 runs: 5 to 15 s each on one H100.", "r²SCAN relaxation, in the large cell: 35 s on 32 vCPUs (AMD EPYC).", "r²SCAN relaxation, in the large cell, 6 runs: 5 to 7 s each on one H100.", "PBE0 relaxation, in the main cell, 7 runs: 5 to 7 s each on one H100.", "PBE0 band edges, in the primitive cell (14 atoms): 11 s on 32 vCPUs (AMD EPYC)."]}